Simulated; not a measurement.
{"formula": "Ba2Sb2O5", "space_group": "P2_1/c", "property": "band gap under pressure", "method": {"name": "r²SCAN, from cells of slightly less and more volume with the shape and atoms relaxed, at 0 K", "program": "dft", "known_error": "In our tests of r²SCAN on nine mostly stiff crystals without moments, the gap's dE/d ln V was on average 1.0 eV from the measured one and its dE/dP 7 meV per GPa, though a soft crystal's error per GPa can be many times that."}, "notes": ["The slopes leave out spin–orbit coupling, which can change them.", "The remaining notes are on the crystal's structure and ground state.", "The gap in r²SCAN is typically 20 to 30% too narrow, by our tests."], "caution": "The crystal's structure or ground state is in some doubt; see the notes after the results.", "values": {"gap_slope_with_pressure_meV_per_GPa": -96.4, "gap_slope_with_log_volume_eV": 3.98, "least_direct_gap_slope_with_log_volume_eV": 4.0, "hydrostatic_bulk_modulus_GPa": 41.3}, "structure": {"cell": {"a": 7.213, "b": 7.579, "c": 5.968, "beta": 95.42}, "sites": [["Ba", "4e", 0.3572, 0.0764, 0.2391], ["Sb", "4e", 0.1365, 0.6149, 0.242], ["O", "2a", 0, 0, 0], ["O", "4e", 0.3087, 0.0808, 0.7179], ["O", "4e", 0.3145, 0.7409, 0.4568]], "relaxed_in": "r²SCAN", "starting_structure": "a guess, made by putting other elements into another crystal's structure, and relaxing or resizing it with learned potentials"}, "ground_state": {"method": "r²SCAN", "program": "dft", "energy_above_hull_meV_per_atom": 52, "band_gap_eV": 2.16, "band_gap_with_spin_orbit_eV": 2.15, "magnetic_order": "none"}, "notes_on_the_results": {"notes": ["With 2% less and more volume (steps of 0.02 in ln V), and the shape and atoms relaxed, the pressure changes by +0.94 and −0.71 GPa, which is a bulk modulus of 41.3 GPa. Each 1% of volume changes a by 0.24%, b by 0.13% and c by 0.57%, and the angles too.", "The r²SCAN gap changes by −76 meV when squeezed and by +83 meV when stretched, so dE/d ln V is 3.98 eV and dE/dP is −96.4 meV per GPa.", "The least direct gap changes by −76 meV when squeezed and by +84 meV when stretched, so its dE/d ln V is 4.00 eV and its dE/dP is −96.9 meV per GPa.", "The remaining notes are on the crystal's structure and ground state.", "The crystal lies 52 meV per atom above another structure of this formula, one from the Materials Project in space group Pnma."]}, "run_times": {"this_property": ["r²SCAN relaxation in a fixed cell, 9 runs (18 atoms, 120 k-points): from 11 s (4 steps) to 39 s (6 steps) on 16 vCPUs, summing to 3.8 min.", "r²SCAN single point with band energies, 3 runs (18 atoms, 36 k-points, bands at 50 k-points): 5 to 11 s each on 16 vCPUs, summing to 27 s.", "Together these used 68 vCPU-minutes."]}}